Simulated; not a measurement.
{"formula": "CuAl2", "space_group": "I4/mcm", "property": "dilute substitutional solute", "of": {"solute": "In"}, "method": {"name": "r²SCAN supercell, relaxed in a fixed cell and corrected for its strain", "program": "dft", "known_error": "In pure non-magnetic metals, plain r²SCAN missed 22 measured heats of solution by 0.13 eV on average and up to 0.5, 32 changes of volume by 0.6 Å³ and up to 3.8, with transition metals' the worst, and 18 bindings with a vacancy by 0.07 eV and up to 0.2, and all three heats at saturation were 0.3 to 0.7 eV too high; no compound was checked."}, "notes": ["One atom of In took the place of one of Al or Cu in a supercell of 48 atoms that repeats every 9.6 Å, and the atoms were relaxed in the fixed cell. Each of two unlike sites was calculated.", "The remaining notes are on the crystal's structure and ground state.", "A real form can lie above another if it is made at high pressure or temperature. DFT can also misrank two forms, as r²SCAN puts rutile above anatase, and hcp Co above bcc."], "structure": {"cell": {"a": 5.997, "c": 4.805}, "sites": [["Cu", "4a", 0, 0, 0.25], ["Al", "8h", 0.1594, 0.6594, 0]], "relaxed_in": "r²SCAN", "starting_structure": "a measured one from the Crystallography Open Database"}, "values": {"replaces": "Al", "heat_of_solution_from_its_element_eV": 0.66, "chemical_potential_of_the_replaced_atom_for_that_heat_from_its_element_eV": 0.0, "heat_of_solution_at_saturation_eV": 0.66, "change_of_volume_Å3_per_solute_atom": 7.8, "strongest_binding_with_a_neighbouring_vacancy_that_is_not_rare_at_that_chemical_potential_eV": 0.17, "that_vacancy_is_of": "Cu"}, "ground_state": {"method": "r²SCAN", "program": "dft", "energy_above_hull_meV_per_atom": 52, "magnetic_order": "none"}, "notes_on_the_results": {"notes": ["Its heat of solution on Al is 0.66 eV, counted from tetragonal In (space group I4/mmm). That is for the growth of the host that favours the solute most, with a chemical potential, counted from the element at 0 K, of 0.00 eV for Al, in equilibrium with elemental Al. The heat would be 1.56 eV on Cu, in the growth that favours each. None of the compounds of In that were calculated would form first in that growth, so the heat at saturation is the same. The higher the heat at saturation, the less dissolves.", "With the In on Al, relaxing moves the nearest atoms: 4 Cu by 0.06 Å outwards; 3 Al by 0.05 to 0.17 Å outwards. The In ends 0.10 Å off the site, and as nearest neighbours has 4 Cu at 2.64 Å and 7 Al at 2.77 to 3.07 Å. By the cell's stress and the host's bulk modulus, each atom of In would swell the crystal by 7.8 Å³, or 54% of a mean atom's volume. For the fixed cell's strain, 0.02 eV has been taken off its energy there. This state has no moments, and no run started with one on the solute.", "On Cu the In would change the volume by +17.8 Å³, and has 2 Cu at 2.45 Å and 8 Al at 2.74 Å.", "Its binding energy with a vacancy of Cu at 2.56 Å is 0.17 eV, so they attract. There the In, which is on Al, moves 0.16 Å towards the empty site. With other neighbours it is 0.34 eV for Al at 2.70 Å, 0.20 eV for Al at 2.85 Å, 0.14 eV for Al at 3.07 Å and 0.07 eV for Al at 3.19 Å, and no more for the rest. Each is counted from the solute and the vacancy in cells of their own, with every cell corrected for its strain. A lone vacancy takes 0.64 eV on Cu and 1.35 eV on Al, in the growth for which the heat of solution is given. The vacancies' order may differ at other chemical potentials. No other form of a vacancy was sought, such as one in which another element's atom has moved in or two neighbours have bonded, and that can be much cheaper. A kind that takes over 0.3 eV more than the cheapest is rare, and its binding doesn't count.", "No site between the atoms was calculated. Each cell without a vacancy was relaxed again after the In had been pushed 0.3 Å off its place, so that no symmetry could hold it. That gained no more than 0.02 eV. The cells with a vacancy kept their starting symmetry. A lower form may still have been missed. Zero-point motion and the entropy of vibrations are left out.", "The remaining notes are on the crystal's structure and ground state.", "The crystal lies 52 meV per atom above another structure of this formula, one from the Materials Project in space group Fm-3m."]}, "run_times": {"this_property": ["Choice of a supercell: 2 s on 16 vCPUs (Intel Xeon).", "r²SCAN single point, 3 runs (6 atoms, 12×12×12 k-mesh): 9 to 13 s each on 4 vCPUs, summing to 32 s.", "r²SCAN single point, 20 runs: from 25 s (48 atoms, 3×3×3 k-mesh, spin-polarised) to 3.1 min (47 atoms, 6×6×6 k-mesh) on 16 vCPUs (AMD EPYC), summing to 25 min.", "r²SCAN relaxation in a fixed cell, 22 runs (3×3×3 k-mesh): from 16 s (47 atoms, 5 steps) to 4.1 min (48 atoms, 5 steps) on 16 vCPUs, summing to 15 min.", "Together these used 11 vCPU-hours.", "Its runs, timed or not, include those on the perfect crystal, but not any shared ones behind its elements' energies and its competing phases."]}}